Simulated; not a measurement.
{"material": "amorphous Hf₄₄Y₃₅Ti₂₁ oxide", "nominal_atomic_percent": {"Hf": 15.58, "O": 64.6, "Ti": 7.43, "Y": 12.39}, "how_its_cells_were_made": "The learned potential PET-MAD-S 1.6 cooled 6 melts of about 98 atoms (starting temperature 3900 to 4500 K) at 86 to 99 K/ps, with its pressure corrected to DFT's, to 45% of their starting temperature, and then to 300 K in a few ps. VASP, in r²SCAN+rVV10 without spin, then relaxed each glass's atoms and volume at 0 K. Springs kept the hot anions from pairing. So fast a quench leaves more disorder than a real glass has, and the composition may really crystallise or unmix.", "cell": "Number 2 of 6. One cell's values scatter about the glass's.", "atoms_in_the_cell": {"Hf": 15, "O": 64, "Ti": 8, "Y": 12}, "structure": {"method": "A learned potential's quench, last relaxed in r²SCAN+rVV10 by our DFT code.", "cubic_cell_side_angstrom": 10.822, "positions_angstrom": {"Hf": [[3.1, 4.13, 1.96], [8.43, 1.92, 0.57], [5.93, 4.01, 0.31], [0.77, 4.41, 7.14], [5.42, 5.26, 7.46], [6.77, 7.52, 9.25], [5.56, 2.17, 8.24], [0.47, 7.17, 2.76], [8.65, 5.5, 5.19], [2.94, 10.63, 9.85], [9.68, 7.35, 7.74], [0.82, 5.66, 10.66], [3.93, 8.74, 3.08], [6.06, 0.21, 4.53], [4.7, 10.02, 7.35]], "O": [[1.8, 5.52, 2.83], [4.49, 2.91, 1.19], [6.46, 2.06, 10.39], [7.83, 0.04, 0.47], [4.44, 5.45, 1.2], [4.18, 4.46, 3.92], [1.8, 3.98, 0.44], [10.37, 2.21, 1.24], [3.8, 8.16, 1.23], [8.8, 7.39, 9.78], [10.58, 9.04, 3.78], [8.61, 7.54, 5.88], [1.89, 2.94, 7.87], [5.28, 0.92, 6.35], [3.93, 0.9, 8.5], [4.94, 7.03, 3.71], [10.27, 2.62, 6.96], [7.88, 0.91, 5.4], [10.68, 0.02, 6.59], [9.33, 1.9, 9.52], [0.35, 6.87, 9.02], [2.71, 6.38, 10.26], [2.27, 2.56, 2.94], [5.02, 1.72, 3.84], [10.82, 4.33, 9.29], [6.43, 6.19, 0.03], [4.68, 3.51, 6.83], [4.85, 6.66, 8.96], [2.01, 0.86, 0.53], [9.73, 9.38, 8.61], [7.45, 9.34, 4.19], [4.56, 0.11, 0.21], [10.5, 1.47, 3.87], [9.05, 3.75, 4.3], [2.46, 10.28, 3.08], [1.43, 4.04, 5.24], [6.29, 8.62, 7.52], [6.66, 4.57, 2.3], [0.69, 7.57, 0.78], [10.37, 10.06, 0.58], [1.21, 0.64, 8.66], [5.37, 4.04, 9.19], [7.63, 6.58, 3.67], [4.83, 9.45, 5.28], [4.03, 9.13, 9.08], [7.41, 2.69, 7.61], [2.57, 9.5, 7.04], [6.54, 0.21, 8.55], [2.1, 1.06, 5.62], [2.16, 7.85, 4.01], [9.24, 7.82, 2.12], [4.43, 6.64, 6.4], [7.32, 5.87, 7.98], [6.25, 8.85, 10.56], [0.4, 8.23, 6.79], [8.05, 4.0, 0.12], [7.9, 1.69, 2.63], [2.03, 5.88, 7.01], [10.38, 5.38, 1.49], [6.55, 5.24, 5.45], [5.25, 10.17, 2.81], [1.39, 9.14, 9.58], [9.72, 5.37, 6.98], [10.25, 6.18, 4.16]], "Ti": [[4.38, 6.87, 0.09], [6.3, 10.68, 10.42], [5.8, 5.36, 3.67], [1.0, 1.57, 6.97], [0.61, 9.73, 7.93], [8.83, 8.27, 3.87], [10.46, 8.64, 10.46], [8.78, 1.89, 4.15]], "Y": [[0.27, 3.76, 3.21], [6.28, 7.76, 5.51], [0.56, 0.38, 2.14], [0.71, 2.35, 10.13], [8.22, 6.01, 1.41], [1.43, 9.76, 5.09], [3.59, 2.57, 5.19], [2.81, 5.97, 4.96], [3.89, 1.0, 2.06], [8.64, 0.85, 7.59], [8.66, 4.03, 8.75], [2.67, 7.47, 8.29]]}}, "density": {"method": "The volume that VASP's r²SCAN+rVV10 gave after the learned potential's quench.", "known_error": "It was 4% from the measured density (root mean square) in 45 oxide glasses and dense films.", "g_per_cm3": 6.75}, "thermal_conductivity": {"method": "Calculated by the harmonic theory of Allen and Feldman, in r²SCAN+rVV10 without spin, by our plane-wave PAW DFT code. That relaxed the cell's atoms again at its volume, to 0.003 eV/Å, and found its force constants by perturbation theory, at 500 eV and Γ. They were interpolated to 4×4×4 wavevectors, with the long-ranged forces of the Born charges. A mode's diffusivity sums its couplings to the others by the heat flux, and we gave that sum's delta function a Gaussian's standard deviation of 1.1 meV, which is four spacings of the lower half of the modes. The modes have Bose–Einstein statistics, and the structure is frozen at every temperature. Anharmonicity, the long free paths of sound waves, any electrons' heat and a film's interfaces are left out.", "known_error": "It usually reads low, and it failed its check on films. For about 55 bulk oxide glasses at room temperature, it gave a median 0.8 of the measured value, and 0.65 to 1.1 for eight in ten. About a quarter of those were measured as diffusivities, which we multiplied by our own heat capacities. For 19 oxide and nitride films the median was 0.8 too, but that range was 0.5 to 1.6, and it predicted the changes between one laboratory's films no better than assuming none. In–Zn and In–Ga–Zn oxides read 0.45 to 0.75, and no oxide of Hf or Zr could be checked. Other temperatures are nearly unchecked, and the cold values can be much lower still, as Si₃N₄'s was at 100 K.", "at_300_k_w_per_m_k": 0.851, "along_x_y_and_z_at_300_k_w_per_m_k": [0.825, 0.895, 0.832], "by_temperature_w_per_m_k": {"100 K": 0.418, "150 K": 0.581, "200 K": 0.702, "250 K": 0.789, "300 K": 0.851, "400 K": 0.928, "500 K": 0.971, "600 K": 0.997}}, "dielectric_response": {"method": "Perturbation theory in r²SCAN+rVV10 by our DFT code, on a shifted 2×2×2 mesh, with the ions' part from the harmonic modes at Γ. One soft mode can dominate that part in a cell.", "known_error": "These weren't themselves checked against measurements. In 356 oxide cells both constants were a median 2% above those of a method in VASP, whose static constant erred by about 25% against measured oxides. That one was 1.6 to 1.8 times too high for five of nine films with much La or Zr, and only 0.4 to 0.6 of the four highest measured constants, those of Nb₂O₅, SrTa₂O₆, LaLuO₃ and a bismuth borate.", "electronic_dielectric_constant": 4.33, "static_dielectric_constant": 23.0, "mean_born_charges_e": {"Hf": 4.96, "O": -2.44, "Ti": 4.41, "Y": 3.89}}, "run_times": ["r²SCAN+rVV10 relaxation, perturbation theory with a field and Allen–Feldman sums in our DFT code (99 atoms): 666 s on 16 vCPUs (AMD EPYC)."]}